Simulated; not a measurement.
{"material": "amorphous SiO₂/largely crystalline HfO₂ with an oxide layer of 75% Pm and 25% Lu", "family": "dipole layers between amorphous silica and largely crystalline hafnia", "design": {"dopant": "Pm", "codopant": "Lu", "share": 25}, "added_cations_1e14_per_cm2": {"Lu": 1.81, "Pm": 5.44}, "method": "Learned potentials made this structure. NEP89 quenched the two films, and PET-MAD relaxed them, and then, with every mass set to 25 u, melted the middle of the stack at 5000 K, held it at 3200 K for 4.5 ps, cooled it to 1400 K in 9 ps and then to 100 K, and relaxed it. r²SCAN in our DFT code at 500 eV (PAW, Γ point, dipole correction) then relaxed it for up to 12 steps, towards 0.12 eV/Å. Atoms tagged 0 stayed where the potentials put them, and those tagged 2 moved as one body. The undoped stacks' and crystalline oxides' values were calculated beforehand in our DFT code, with the same PAW files. A threshold shift is the vacuum step of a blank, which is the same stack with a layer of HfO₂, less this stack's. The learned potential is poor for open 4f shells, so it melted La in place of Pm, and only the DFT relaxation tells the two apart. There Pm is trivalent, with its 4f electrons held in the core, so their levels are left out of the gap.", "check_against_measurements": "This method missed its check: for six elements, differences between mean shifts were 0.32 V off, where 0.25 was allowed and predicting no change gives 0.44. That supports a large change's direction, and not its size. The other quantities are unchecked. No measured shift was compared for Lu. No measured shift was compared for Pm.", "limits": "There is no silicon channel, gate metal or fixed charge, and the layer was put at the interface by hand. The potentials have no explicit long-range electrostatics. PET-MAD's energies favour large dipoles more than r²SCAN's do, so it probably exaggerates differences between layers. The slab's free faces can set its gap. The melt's height is fixed by an assumed volume for each oxide, which the added thickness mostly repeats.", "note": "This is one small glass. Its step scatters from glass to glass by 0.6 to 1.2 V, depending on the layer, so only the mean of many is a prediction. A state's shares are as our DFT code divides it among the atoms, and another division would give other shares.", "caution": "Some of these results are doubtful; see the notes after them.", "zero_of_the_shifts": "The blank only adds HfO₂ to HfO₂, which should shift nothing, yet its vacuum step lies 0.26 ± 0.05 V from that of the stack with no layer, for an unknown cause. So the zero of these shifts is unsure by about that much, and those from the blank were mostly more negative than the measured ones.", "threshold_shift_of_all_cells_V": {"mean": -0.465, "standard_error": 0.071, "cells": 128, "mean_from_the_stack_with_no_layer": -0.201}, "r2SCAN": {"vacuum_step_hafnia_less_silica_eV": -1.25, "slab_gap_eV": 4.093, "highest_filled_state_shares": {"O": 0.95, "Si": 0.0, "Hf": 0.03, "Pm": 0.02, "Lu": 0.01}, "lowest_empty_state_shares": {"O": 0.46, "Si": 0.01, "Hf": 0.07, "Pm": 0.44, "Lu": 0.02}, "threshold_shift_V": -0.372, "largest_force_left_eV_per_angstrom": 0.103, "dopants": {"Lu": {"effective_coordination_number": 5.19, "oxygen_bond_angstrom": 2.192, "share_of_its_oxygens_on_Si": 0.64, "share_of_its_oxygens_on_Hf": 0.36}, "Pm": {"effective_coordination_number": 5.2, "oxygen_bond_angstrom": 2.341, "share_of_its_oxygens_on_Si": 0.42, "share_of_its_oxygens_on_Hf": 0.68}}, "Si_O_Si_bridges": 40, "oxygens_on_one_Si": 16, "O_O_bonds": 0}, "structure_from_the_learned_potentials": {"cell_angstrom": [10.5, 10.5, 29.0], "elements": "O Si O Si O O O Si Si Si Si O O O O O O O Si O O O O O O O O Si Si O O O Si Si Si Si O O O O O Si O Si Si O O Si O O O Si Si Si O O Si O O O O O O O O O O Si Si O O Si O O O O Hf O Hf O Hf O O O O O O O Hf O O O O Hf O Hf Hf Hf Hf Hf O O O O O O O O Hf Hf O O O O O O O O Hf Hf O O Hf O Hf O O Hf O Hf O Hf O O Hf O Hf O Hf Hf O Hf O O O O Pm O O O O Pm O Lu Pm O Lu O O O Pm O Pm Pm", "tags": "11100011011101111000110011011101001011001111000111100000000100000100000112211211111112122112122122112222121111211122211212222222211211212212112211111111111111111111", "positions_angstrom": [[8.338, 6.461, 19.441], [4.241, 3.595, 13.164], [9.084, 2.91, 14.594], [8.991, 2.382, 6.287], [5.299, 9.043, 7.186], [9.316, 6.219, 5.201], [1.908, 0.137, 10.45], [7.965, 1.843, 15.104], [4.609, 7.704, 7.769], [2.096, 4.906, 11.253], [5.054, 1.78, 10.882], [0.145, 1.218, 12.34], [9.418, 9.768, 7.548], [2.574, 0.358, 13.046], [6.932, 5.632, 9.593], [2.411, 6.464, 11.271], [4.355, 5.127, 9.511], [3.86, 3.095, 8.074], [1.38, 1.75, 6.646], [6.755, 5.609, 5.193], [2.952, 4.021, 12.296], [4.85, 7.603, 9.371], [10.026, 8.776, 5.2], [5.055, 3.831, 5.934], [5.16, 0.248, 11.394], [8.468, 1.42, 10.166], [8.08, 2.36, 7.64], [5.482, 6.158, 10.046], [9.699, 5.221, 11.336], [0.612, 4.566, 11.88], [10.437, 7.407, 7.398], [7.881, 6.616, 13.61], [5.292, 5.45, 5.867], [2.692, 6.386, 6.218], [2.733, 1.046, 9.372], [8.342, 5.941, 8.826], [5.446, 6.582, 11.58], [9.549, 5.365, 9.717], [0.071, 2.704, 6.559], [8.96, 0.892, 5.582], [1.997, 4.286, 9.737], [1.333, 0.212, 12.028], [8.678, 4.223, 12.023], [10.088, 8.346, 11.506], [9.948, 10.167, 6.05], [8.339, 5.241, 7.386], [8.464, 3.611, 5.368], [7.41, 1.622, 8.995], [9.372, 8.308, 14.999], [0.934, 9.07, 12.097], [6.12, 2.349, 9.772], [4.161, 2.634, 6.552], [5.199, 0.071, 7.701], [8.218, 5.172, 5.767], [0.951, 0.298, 6.047], [2.693, 2.35, 5.88], [10.4, 7.28, 5.768], [2.547, 5.174, 7.311], [3.906, 0.121, 8.679], [10.172, 8.638, 9.896], [8.208, 7.57, 8.667], [5.4, 6.366, 7.234], [3.919, 6.022, 5.183], [6.625, 0.3, 8.408], [1.715, 1.569, 8.209], [3.534, 2.068, 10.34], [4.995, 1.237, 6.575], [9.597, 8.398, 8.398], [3.162, 4.442, 8.638], [3.12, 7.67, 7.112], [1.366, 6.71, 5.366], [8.314, 8.181, 13.788], [7.85, 4.056, 18.583], [1.842, 9.736, 23.812], [1.843, 6.238, 23.817], [1.424, 5.57, 16.008], [4.124, 4.501, 19.656], [1.84, 2.736, 23.813], [2.73, 9.35, 16.892], [0.206, 4.582, 18.069], [1.348, 6.381, 17.909], [2.91, 7.383, 16.874], [5.11, 4.396, 17.828], [5.395, 6.165, 20.114], [1.131, 9.904, 15.841], [4.247, 4.488, 21.803], [7.737, 1.278, 18.832], [9.496, 4.494, 21.802], [2.992, 7.987, 23.388], [5.35, 9.668, 20.221], [0.268, 6.337, 20.074], [9.5, 7.986, 21.803], [6.838, 8.791, 14.076], [2.989, 0.986, 23.385], [6.767, 0.989, 22.0], [4.25, 7.89, 19.652], [0.406, 9.736, 22.283], [5.657, 6.238, 22.287], [6.71, 9.899, 18.71], [9.489, 8.116, 19.617], [9.493, 0.993, 21.8], [1.522, 4.488, 21.998], [9.533, 9.74, 23.751], [9.531, 2.741, 23.753], [8.151, 9.646, 20.14], [9.534, 6.238, 23.759], [8.599, 0.515, 15.792], [0.242, 8.04, 17.874], [5.841, 6.85, 13.667], [9.444, 4.691, 19.638], [6.771, 4.489, 21.997], [1.075, 2.856, 15.87], [0.224, 9.75, 20.192], [5.407, 0.842, 18.033], [4.243, 0.988, 21.803], [7.094, 6.238, 23.816], [4.284, 9.739, 23.761], [4.398, 8.248, 13.388], [6.45, 2.653, 18.091], [8.238, 0.988, 23.385], [2.962, 6.194, 19.189], [4.284, 6.236, 23.756], [8.243, 7.987, 23.387], [1.526, 7.987, 21.997], [2.989, 4.486, 23.387], [7.09, 2.74, 23.814], [6.774, 7.986, 21.999], [5.653, 2.739, 22.287], [7.092, 9.737, 23.813], [9.455, 0.813, 19.74], [10.338, 0.89, 17.933], [5.654, 9.737, 22.288], [10.38, 2.704, 20.001], [2.97, 9.267, 18.923], [0.404, 2.738, 22.284], [5.349, 2.85, 20.035], [8.241, 4.488, 23.386], [1.518, 0.987, 21.996], [1.039, 2.538, 17.845], [0.406, 6.239, 22.287], [2.625, 3.263, 19.06], [9.741, 9.586, 16.489], [4.249, 7.994, 21.806], [4.28, 2.738, 23.755], [5.65, 6.483, 15.668], [5.228, 2.713, 12.231], [3.612, 0.992, 19.513], [8.853, 8.919, 12.397], [5.6, 8.178, 18.2], [6.91, 2.532, 16.138], [8.292, 8.817, 17.794], [3.825, 5.168, 15.9], [2.461, 1.138, 17.413], [8.732, 2.081, 12.141], [0.031, 4.538, 14.572], [7.325, 1.364, 13.668], [2.312, 1.239, 15.08], [4.878, 4.966, 13.746], [9.97, 6.763, 11.819], [3.88, 10.269, 15.607], [5.304, 0.028, 13.775], [3.754, 2.796, 14.495], [3.487, 8.437, 11.409], [6.833, 6.284, 17.717]]}, "structure_after_r2SCAN": {"cell_angstrom": [10.5, 10.5, 29.0], "elements": "O Si O Si O O O Si Si Si Si O O O O O O O Si O O O O O O O O Si Si O O O Si Si Si Si O O O O O Si O Si Si O O Si O O O Si Si Si O O Si O O O O O O O O O O Si Si O O Si O O O O Hf O Hf O Hf O O O O O O O Hf O O O O Hf O Hf Hf Hf Hf Hf O O O O O O O O Hf Hf O O O O O O O O Hf Hf O O Hf O Hf O O Hf O Hf O Hf O O Hf O Hf O Hf Hf O Hf O O O O Pm O O O O Pm O Lu Pm O Lu O O O Pm O Pm Pm", "tags": "11100011011101111000110011011101001011001111000111100000000100000100000112211211111112122112122122112222121111211122211212222222211211212212112211111111111111111111", "positions_angstrom": [[8.4, 6.539, 19.152], [4.281, 3.688, 13.102], [9.107, 2.942, 14.388], [8.991, 2.382, 6.287], [5.299, 9.043, 7.186], [9.316, 6.219, 5.201], [1.957, 0.09, 10.405], [7.979, 1.898, 14.903], [4.609, 7.704, 7.769], [2.116, 4.996, 11.211], [5.054, 1.779, 10.856], [0.259, 1.26, 12.297], [9.418, 9.768, 7.548], [2.709, 0.398, 12.936], [6.929, 5.639, 9.592], [2.431, 6.549, 11.178], [4.363, 5.129, 9.497], [3.86, 3.095, 8.074], [1.38, 1.75, 6.646], [6.755, 5.609, 5.193], [2.989, 4.119, 12.241], [4.825, 7.62, 9.366], [10.026, 8.776, 5.2], [5.055, 3.831, 5.934], [5.158, 0.234, 11.319], [8.512, 1.409, 10.112], [8.08, 2.36, 7.64], [5.476, 6.174, 10.028], [9.724, 5.297, 11.312], [0.645, 4.65, 11.884], [10.437, 7.407, 7.398], [7.898, 6.752, 13.394], [5.292, 5.45, 5.867], [2.692, 6.386, 6.218], [2.745, 1.05, 9.356], [8.342, 5.941, 8.826], [5.423, 6.654, 11.537], [9.586, 5.412, 9.69], [0.071, 2.704, 6.559], [8.96, 0.892, 5.582], [1.988, 4.31, 9.728], [1.421, 0.223, 11.986], [8.702, 4.274, 11.943], [10.166, 8.401, 11.448], [9.948, 10.167, 6.05], [8.339, 5.241, 7.386], [8.464, 3.611, 5.368], [7.418, 1.616, 8.982], [9.451, 8.424, 14.763], [1.015, 9.088, 12.082], [6.138, 2.351, 9.769], [4.161, 2.634, 6.552], [5.199, 0.071, 7.701], [8.218, 5.172, 5.767], [0.951, 0.298, 6.047], [2.693, 2.35, 5.88], [10.4, 7.28, 5.768], [2.547, 5.174, 7.311], [3.906, 0.121, 8.679], [10.26, 8.658, 9.843], [8.208, 7.57, 8.667], [5.4, 6.366, 7.234], [3.919, 6.022, 5.183], [6.625, 0.3, 8.408], [1.715, 1.569, 8.209], [3.531, 2.083, 10.322], [4.995, 1.237, 6.575], [9.597, 8.398, 8.398], [3.162, 4.442, 8.638], [3.12, 7.67, 7.112], [1.366, 6.71, 5.366], [8.35, 8.303, 13.604], [7.874, 4.158, 18.295], [1.887, 9.823, 23.502], [1.888, 6.325, 23.506], [1.583, 5.578, 15.767], [4.123, 4.556, 19.397], [1.885, 2.822, 23.502], [2.781, 9.41, 16.662], [0.265, 4.639, 17.786], [1.414, 6.442, 17.637], [3.012, 7.44, 16.665], [5.104, 4.472, 17.565], [5.453, 6.241, 19.788], [1.211, 9.988, 15.583], [4.292, 4.575, 21.492], [7.78, 1.373, 18.553], [9.542, 4.581, 21.491], [3.038, 8.074, 23.078], [5.399, 9.773, 19.917], [0.323, 6.417, 19.763], [9.545, 8.073, 21.493], [6.893, 8.914, 13.958], [3.034, 1.073, 23.075], [6.813, 1.076, 21.689], [4.288, 7.993, 19.359], [0.452, 9.823, 21.973], [5.703, 6.325, 21.977], [6.777, 9.97, 18.409], [9.544, 8.199, 19.3], [9.538, 1.08, 21.49], [1.567, 4.575, 21.688], [9.578, 9.827, 23.441], [9.576, 2.828, 23.442], [8.182, 9.726, 19.863], [9.58, 6.325, 23.448], [8.6, 0.588, 15.624], [0.34, 8.116, 17.577], [5.897, 6.954, 13.586], [9.488, 4.782, 19.331], [6.817, 4.576, 21.686], [1.097, 2.855, 15.68], [0.259, 9.821, 19.89], [5.462, 0.921, 17.743], [4.288, 1.074, 21.492], [7.139, 6.324, 23.505], [4.329, 9.826, 23.45], [4.453, 8.361, 13.293], [6.491, 2.731, 17.827], [8.284, 1.075, 23.074], [3.001, 6.248, 18.948], [4.329, 6.322, 23.446], [8.288, 8.074, 23.076], [1.572, 8.074, 21.686], [3.034, 4.572, 23.076], [7.136, 2.827, 23.503], [6.819, 8.073, 21.688], [5.699, 2.826, 21.976], [7.138, 9.824, 23.503], [9.48, 0.882, 19.454], [10.389, 0.936, 17.67], [5.7, 9.824, 21.977], [10.416, 2.781, 19.695], [3.024, 9.38, 18.69], [0.449, 2.825, 21.973], [5.396, 2.919, 19.747], [8.286, 4.575, 23.076], [1.563, 1.074, 21.686], [1.088, 2.577, 17.662], [0.451, 6.326, 21.976], [2.675, 3.262, 18.89], [9.823, 9.685, 16.243], [4.294, 8.08, 21.495], [4.326, 2.824, 23.445], [5.755, 6.552, 15.559], [5.205, 2.7, 12.218], [3.769, 1.062, 19.204], [8.891, 9.041, 12.218], [5.65, 8.27, 17.932], [6.902, 2.617, 15.881], [8.394, 8.901, 17.548], [3.917, 5.264, 15.713], [2.514, 1.193, 17.229], [8.814, 2.121, 12.061], [0.216, 4.433, 14.393], [7.335, 1.37, 13.49], [2.41, 1.315, 14.932], [4.956, 5.055, 13.632], [10.022, 6.83, 11.779], [3.973, 10.35, 15.442], [5.358, 0.036, 13.624], [3.755, 2.993, 14.472], [3.542, 8.474, 11.347], [6.74, 6.282, 17.646]]}, "notes_on_the_results": {"known_limit": "Where our DFT code holds a lanthanide's 4f shell in the core, it uses pslibrary's PAW files with an added f projector. That projector was set by agreement with VASP, so a repeat in VASP isn't wholly independent. "}, "run_times": ["melt and quench of 2 cells with the learned potential PET-MAD, 64 runs (164 atoms): 3,929 to 6,379 s each on 4 vCPUs (AMD EPYC).", "r²SCAN relaxation in our DFT code, 128 runs (164 atoms): 197 to 1,053 s each on 16 vCPUs (AMD EPYC, Intel Xeon).", "HSE06 single point in our DFT code, 4 runs (164 atoms): 778 to 956 s each on 16 vCPUs (AMD EPYC, Intel Xeon)."]}